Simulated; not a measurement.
{"formula": "Cs6U5O12(AsO4)4", "space_group": "P-1", "property": "effective masses", "method": {"name": "r²SCAN without spin–orbit coupling or phonons, as the bare bands' conductivity masses, averaged over each edge's carriers at 300 K", "program": "The DFT code and BoltzTraP2 26.3.1"}, "notes": ["A carrier's mass is the harmonic mean over directions.", "The distance to the next band is the least at one k-point, among the states within 0.1 eV of the edge.", "A density-of-states mass gives the effective density of states at 300 K, and can lie under the conductivity mass where a band isn't parabolic.", "Values are capped at 50 mₑ. A heavier mass is only rough, and the interpolation's noise can make it far too light.", "In reality an actinide's 5f bands are much changed by spin–orbit coupling and by correlation, which are left out, so the figures for any edge that is made of them are only a rough guide.", "Coordinates of k are in the reciprocal axes of the conventional cell.", "The remaining notes are on the crystal's structure and ground state.", "Where empty 5f levels set the gap, that in r²SCAN can be far narrower than a hybrid functional's, and we haven't tested it against measurement.", "With spin–orbit coupling a gap in r²SCAN is usually too narrow, so it needn't be nearer the real one than the gap without."], "caution": "Some of these results are doubtful; see the notes after them.", "structure": {"cell": {"a": 7.831, "b": 9.364, "c": 11.99, "alpha": 75.54, "beta": 73.59, "gamma": 86.7}, "sites": [["Cs", "2i", 0.3787, 0.2989, 0.0297], ["Cs", "2i", 0.4358, 0.3747, 0.3718], ["Cs", "2i", 0.4925, 0.1233, 0.7336], ["U", "1a", 0, 0, 0], ["U", "2i", 0.0116, 0.6239, 0.2216], ["U", "2i", 0.0493, 0.0161, 0.6557], ["As", "2i", 0.105, 0.6888, 0.5069], ["As", "2i", 0.1358, 0.6769, 0.8845], ["O", "2i", 0.0151, 0.4332, 0.1317], ["O", "2i", 0.0235, 0.7225, 0.3838], ["O", "2i", 0.0259, 0.7427, 0.0083], ["O", "2i", 0.0363, 0.424, 0.3763], ["O", "2i", 0.04, 0.1179, 0.8116], ["O", "2i", 0.0755, 0.8675, 0.5215], ["O", "2i", 0.1688, 0.8329, 0.7701], ["O", "2i", 0.1737, 0.0562, 0.265], ["O", "2i", 0.228, 0.391, 0.7327], ["O", "2i", 0.2385, 0.0153, 0.9814], ["O", "2i", 0.2524, 0.6339, 0.1765], ["O", "2i", 0.2724, 0.0844, 0.5733], ["O", "2i", 0.315, 0.6406, 0.4766], ["O", "2i", 0.3292, 0.6023, 0.891]], "relaxed_in": "r²SCAN", "starting_structure": "a measured one from the Crystallography Open Database"}, "values": {"electron_mass_mₑ": "over 50", "electron_masses_by_direction_mₑ": {"at 2° from c": "over 50", "at 2° from the normal to the ac plane": "over 50", "normal to the bc plane": "over 50"}, "electron_density_of_states_mass_mₑ": 24, "effective_density_of_conduction_states_at_300_K_per_cm3": 3e+21, "conduction_bottom_at": "zone-boundary point k = (0, 0.5, 0)", "distance_to_the_next_conduction_band_eV": 0.0, "hole_mass_mₑ": 49, "hole_masses_by_direction_mₑ": {"at 24° from a": 36, "at 18° from b": "over 50", "at 11° from [11−1]": "over 50"}, "hole_density_of_states_mass_mₑ": 11, "effective_density_of_valence_states_at_300_K_per_cm3": 8.8e+20, "valence_top_at": "zone-boundary point k = (0, 0.5, 0)", "distance_to_the_next_valence_band_eV": 0.06}, "ground_state": {"method": "r²SCAN", "program": "dft", "energy_above_hull_meV_per_atom": 0, "magnetic_order": "none"}, "notes_on_the_results": {"notes": ["Electrons, whose edge lies at the zone-boundary point k = (0, 0.5, 0): 59 mₑ at 2° from c, 700 at 2° from the normal to the ac plane and 2100 normal to the bc plane, with a harmonic mean of 160. Their density-of-states mass, with all bands and valleys, is 24.2 mₑ. At the edge's own wavevector, the next band lies 0.04 eV higher. Among the states within 0.1 eV of the edge, that vertical distance falls to zero.", "Holes, whose edge lies at the zone-boundary point k = (0, 0.5, 0): 35.9 mₑ at 24° from a, 55 at 18° from b and 67 at 11° from [11−1], with a harmonic mean of 49.2. Their density-of-states mass, with all bands and valleys, is 10.7 mₑ. At the edge's own wavevector, the next band lies 0.18 eV lower. Among the states within 0.1 eV of the edge, that vertical distance falls to about 0.06 eV.", "HSE06 puts the conduction bottom at zone-boundary point k = (0, 0, 0.5), so the electrons' masses may differ from these.", "The interpolation failed our checks on a uniform k-mesh of 72 points, so these masses are from one of 200, with any finer points near the band edges.", "The remaining notes are on the crystal's structure and ground state.", "The ground state's band edges weren't searched for again with spin–orbit coupling, so its gap with that may be too wide."], "on_the_method": {"known_error": "We have no test on bands as narrow as its electrons' and holes', whose masses depend strongly on the functional, and whose real carriers often hop as small polarons."}}, "run_times": {"this_property": ["r²SCAN single point with band energies, 9 runs (43 atoms, 12 k-points): from 9 s (bands at 1 k-point) to 2.3 min (bands at 320 k-points) on 16 vCPUs, summing to 10 min.", "BoltzTraP2, band interpolation and Boltzmann transport, 2 runs (43 atoms, 24 bands): 6 s (149 irreducible k-points) and 7 s (38 irreducible k-points) on 4 vCPUs (AMD EPYC).", "Together these used 2.8 vCPU-hours."]}}